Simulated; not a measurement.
{"formula": "YSF", "space_group": "P4/nmm", "property": "point defect", "of": {"defect": "S vacancy"}, "method": {"name": "HSE06 supercell at one k-point, with the atoms held where r²SCAN left them after a search in PBEsol, and corrected for its size", "program": "VASP 6.6.1, with our DFT code for the band gap and the permittivities, and pydefect 0.10.1 for the correction", "known_error": "Seven anion vacancies' levels were 0.5 eV from measured ones on average."}, "notes": ["Charges from +2 to 0 were calculated, in a supercell of 48 atoms whose images lie 10.2 Å apart. There, at one mean-value k-point, away from Γ, VASP relaxed six defect structures with PBEsol, and then, with r²SCAN, the best at each charge that the defect held. A relaxation stops, often at its first step in the second functional, once it is predicted to gain under 4 meV more in the first or 8 meV in the second, and that gain is counted. One that runs out of steps may have up to 50 meV left. The size correction (after Kumagai and Oba) uses a static permittivity of 14.4 to 16.1 by axis.", "A shallow level's depth isn't the hybrid's own, since the model takes its mass and permittivity from the study in r²SCAN.", "The remaining notes are on the crystal's structure and ground state.", "The gap in r²SCAN is typically 20 to 30% too narrow, by our tests."], "caution": "Some of these results are doubtful; see the notes after them.", "values": {"host_band_gap_eV": 2.28, "stable_charges": [2, 1, 0], "further_charges_may_be_stable": true, "transition_levels": [{"charges": "+2/+1", "above_valence_band_eV": 2.19, "below_conduction_band_eV": 0.09, "kind": "shallow donor"}, {"charges": "+1/0", "above_valence_band_eV": 2.26, "below_conduction_band_eV": 0.02, "kind": "shallow donor"}]}, "structure": {"origin_choice": 2, "cell": {"a": 3.777, "c": 6.822}, "sites": [["Y", "2c", 0.25, 0.25, 0.227], ["S", "2c", 0.25, 0.25, 0.6457], ["F", "2a", 0.75, 0.25, 0]], "relaxed_in": "r²SCAN", "starting_structure": "a calculated one from the Materials Project"}, "ground_state": {"method": "r²SCAN", "program": "our DFT code", "energy_above_hull_meV_per_atom": 0, "magnetic_order": "none"}, "notes_on_the_results": {"notes": ["VASP then ran HSE06 on three of the defect's structures and on the perfect cell, with the atoms held. Those are the states that were stable in r²SCAN or might become so, and the hybrid hasn't tested any other charge. The valence-band top is the perfect cell's highest level, moved by r²SCAN's step from its k-point to the true top, and the gap of 2.3 eV is HSE06's by our DFT code.", "As the Fermi level rises through the gap, the defect's charge goes from +2 to +1, then 0. (+2/+1) is shallow: no deeper state of its electron was found, and a hydrogen-like model with a calculated band mass of 0.41 free-electron masses binds it by roughly 0.092 eV. (+1/0) is shallow: no deeper state of its electron was found, and a hydrogen-like model with a calculated band mass of 0.41 free-electron masses binds it by roughly 0.023 eV. No negative state was found to be stable in the gap.", "Counting from the valence-band top, the study from r²SCAN's energies, in the same gap, has (+2/+1) at 2.06 eV; (+1/0) not settled.", "At a charge of +2, its 5 nearest Y (at first 2.81 to 2.86 Å away) move about 0.15 Å outwards, its 4 nearest F (at first 3.07 Å away) move about 0.2 Å inwards, and its 4 nearest S (at first 3.33 Å away) move about 0.15 Å inwards.", "No run was made at a negative charge, since the search stops where PBEsol shows no level of the defect's own for more electrons, so such a state isn't ruled out.", "The remaining notes are on the crystal's structure and ground state.", "Only estimates put some other structures of this formula higher, so one may still be lower. They rest partly on a stored DFT result in our DFT code's r²SCAN, and partly on a structure that a learned potential relaxed, and DFT didn't."]}, "run_times": {"this_property": ["Our DFT code, r²SCAN single point (6 atoms, 100 k-points): 4 s on 4 vCPUs (AMD EPYC).", "Our DFT code, HSE06 single point (6 atoms, 108 k-points): 10 s on 16 vCPUs (AMD EPYC).", "Our DFT code, r²SCAN single point with band energies (6 atoms, 216 k-points, bands at 4 k-points): 6 s on 4 vCPUs (AMD EPYC).", "Our DFT code, r²SCAN DFPT Γ-point phonons, permittivity and Born charges with their ground state (6 atoms, 150 k-points, further k-points of its own for the field's response): 30 s on 4 vCPUs (AMD EPYC).", "pydefect, finite-size charge corrections, 8 runs: 2 to 3 s each on 4 vCPUs, summing to 18 s.", "Its runs, timed or not, include those on the perfect crystal, and the semilocal search for the defect's structures."]}}